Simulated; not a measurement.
{"formula": "Tm2O2Se", "space_group": "P-3m1", "property": "band gap", "method": {"name": "HSE06, without phonons or spin–orbit coupling", "program": "our DFT code", "known_error": "In our tests on six semiconductors with 4f electrons in the core, HSE06's gap was narrower than the measured one, mostly an edge of absorption, by 0.35 eV on average and by up to 0.6."}, "notes": ["Real 4f levels can lie within the gap, and absorb light below it.", "The remaining notes are on the crystal's structure and ground state.", "Tm is calculated as trivalent, with its 4f electrons held in the core, so their moment and levels are left out. Its PAW file is pslibrary's, regenerated with an added f projector that was set by agreement with VASP.", "Tm's empty 4f level may really lie below the conduction band, and narrow the gap."], "structure": {"cell": {"a": 3.754, "c": 6.691}, "sites": [["Tm", "2d", "1/3", "2/3", 0.2923], ["O", "2d", "1/3", "2/3", 0.6252], ["Se", "1a", 0, 0, 0]], "relaxed_in": "r²SCAN", "starting_structure": "a calculated one from the Materials Project"}, "values": {"band_gap_eV": 3.09, "gap_type": "indirect", "valence_top_at": "A", "conduction_bottom_at": "Γ", "least_direct_gap_eV": 3.18, "least_direct_gap_at": "Γ"}, "ground_state": {"method": "r²SCAN", "program": "our DFT code", "energy_above_hull_meV_per_atom": 0, "band_gap_eV": 2.56, "magnetic_order_without_4f_moments": "none"}, "run_times": {"this_property": ["Our DFT code, HSE06 single point (5 atoms, 144 k-points): 6 s on 16 vCPUs (AMD EPYC)."]}}